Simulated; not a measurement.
{"title": "The residual resistivity of TaN (rock salt) with vacancies on sites of Ta, 5.8 for each 100 of all its sites, which is 12% of its Ta sites", "composition, at.%": {"Ta": 46.9, "N": 53.1}, "the perfect crystal": "TaN (rock salt), Fm-3m (225)", "series": ["The residual resistivity of TaN (rock salt) with vacancies on sites of Ta", "The residual resistivity of TaN (rock salt) with defects, about 6 for each 100 of all the crystal's sites", "The residual resistivity of nitrides with vacancies on sites of the other element, about 6 for each 100 of all the crystal's sites"], "method": "The Kubo–Greenwood formula, summed by our own script on the levels and velocities of plane-wave PAW DFT in VASP 6.6.1, in r²SCAN, PBEsol and LDA, all on structures that PBEsol relaxed at 520 eV on 2×2×2 k-points. Each method has one self-consistent run on each cell, on 8 other inequivalent k-points, at 400 eV, with a Gaussian smearing of 0.1 eV and the PBE PAW datasets N and Ta. The runs have no spin, and no moments were tried. A periodic cell conducts perfectly by itself, so each one's conductivity, as a mean over directions, was summed with an added scattering rate η of 0.1 to 0.5 eV (a Lorentzian's half width), and fitted to 1/(ρ + aη) + cη. The result is the cells' mean ρ, and the extrapolation is our own. The atoms are at rest, so it leaves out phonons, as well as grain boundaries, surfaces, spin–orbit coupling and localisation beyond the cell.", "structures found by": "Three supercells of different shapes each had 104 Ta and 104 N sites. In each, 12 random Ta atoms were taken out. Each cell was shaken and relaxed on the learned potential PET-MAD, and PBEsol then relaxed its atoms and its cell. The disorder is frozen in, and wasn't annealed. We didn't calculate whether the crystal would hold so much, or would hold it in this form, so a real film may instead have other defects, clusters or a second phase.", "our tests": "We compared about 680 of our results with about 3 defects for each 100 sites, in PBEsol, with the dilute limit by another method and program, which they needn't match exactly. In hosts with ample carriers, about 530 defects with no spin gave a median of 0.99 times that limit, with four fifths between 0.78 and 1.22 times, and all between 0.3 and 2.5. Another 70 weak scatterers, whose limit is under 5 µΩ·cm, gave 0.8 to 2.3 times, and 34 that were run with spin 0.2 to 1.9. In semimetals and other hosts with few carriers, 46 gave 0.1 to 3.3 times. That leaves out the cases that we call unresolved and ten whose guests lay in another place, and no larger amount was compared. The functionals share these errors, so their spread is no bound on them.", "lab check": "This method narrowly passed its lab check on crystals. r²SCAN (or PBEsol, for three with moments) was off by a factor of 1.32 on average, where our limit for passing is 1.35, against the measured residual resistivities of 21 crystals with 2 to 26% of vacancies or solutes. It gave 0.6 to 1.3 times the measured value, but 3.5 times for one nitride whose perfect crystal is unstable. It put in the right order all ten pairs that differ only in amount, and whose measured values differ by over 20%. None had interstitials or exchanged atoms, and none was of NiAl, TiN, Ru, Mo, Rh or Ir.", "doubts": ["Some of these results are doubtful; see the notes after them."], "the methods' range, as % of their mean": 15, "each element's rough share of the states at the Fermi level within the atoms' spheres, in r²SCAN, %": {"Ta": 85, "N": 15}, "the first cell": {"vectors, Å": [[10.891, 6.445, 0.006], [-6.56, 8.63, -6.545], [-4.361, 6.464, 10.887]], "atoms, Å": [["N", -2.04, 4.24, -0.08], ["N", -4.33, 10.76, -4.44], ["N", -2.26, 12.94, -4.32], ["N", 6.55, 6.3, 2.14], ["N", 8.74, 8.61, 2.2], ["N", -0.14, 4.36, 2.3], ["N", 2.13, 10.79, -2.1], ["N", 4.21, 12.84, -2.08], ["N", -4.32, 8.66, -2.26], ["N", -0.1, 6.49, -0.12], ["N", 2.1, 8.71, -0.18], ["N", 4.42, 10.7, -0.07], ["N", -4.4, 6.51, -0.09], ["N", 2.28, 6.43, 2.29], ["N", 4.34, 8.64, 2.31], ["N", 6.46, 10.8, 2.23], ["N", -2.13, 6.51, 2.18], ["N", -4.34, 12.98, -2.21], ["N", 4.27, 6.49, 4.3], ["N", 6.69, 8.56, 4.26], ["N", -2.2, 4.36, 4.24], ["N", -2.26, 10.84, -2.24], ["N", 0.02, 12.88, -2.18], ["N", 2.13, 15.15, -2.1], ["N", -6.53, 10.77, -2.22], ["N", -2.22, 8.63, 0.02], ["N", -0.02, 10.81, -0.08], ["N", 2.17, 12.94, -0.09], ["N", 4.38, 15.11, 0.04], ["N", -4.37, 10.78, -0.09], ["N", -0.04, 8.59, 2.24], ["N", 2.23, 10.75, 2.32], ["N", 4.31, 12.99, 2.2], ["N", -4.35, 8.71, 2.11], ["N", -0.05, 6.47, 4.3], ["N", 2.26, 8.6, 4.29], ["N", 4.29, 10.79, 4.37], ["N", -4.33, 6.5, 4.33], ["N", -4.34, 15.08, 0.03], ["N", 4.2, 8.64, 6.63], ["N", 6.66, 10.79, 6.58], ["N", -2.22, 6.45, 6.56], ["N", -2.23, 12.88, 0.01], ["N", 0.08, 15.09, -0.03], ["N", 2.1, 17.22, 0.04], ["N", -6.5, 12.89, 0.06], ["N", -2.08, 10.74, 2.29], ["N", -0.1, 12.92, 2.28], ["N", 2.28, 15.04, 2.3], ["N", -6.66, 10.75, 2.3], ["N", -2.16, 8.61, 4.29], ["N", -0.07, 10.79, 4.31], ["N", 2.21, 12.87, 4.34], ["N", 4.29, 15.07, 4.37], ["N", -4.33, 10.74, 4.41], ["N", -0.05, 8.63, 6.58], ["N", 2.27, 10.78, 6.55], ["N", 4.27, 12.9, 6.54], ["N", -4.27, 8.62, 6.55], ["N", -6.51, 15.05, 2.2], ["N", 2.12, 8.58, 8.68], ["N", 4.38, 10.75, 8.73], ["N", -4.31, 6.46, 8.7], ["N", -4.35, 12.68, 2.09], ["N", -2.13, 15.0, 2.1], ["N", -0.18, 17.27, 2.05], ["N", -8.63, 12.93, 2.09], ["N", -2.17, 12.9, 4.35], ["N", -0.12, 15.05, 4.44], ["N", 2.23, 17.23, 4.4], ["N", -6.61, 12.92, 4.36], ["N", -2.2, 10.78, 6.56], ["N", 0.04, 12.87, 6.54], ["N", 2.22, 15.03, 6.53], ["N", -6.66, 10.75, 6.54], ["N", -2.22, 8.59, 8.65], ["N", -0.04, 10.76, 8.75], ["N", 2.1, 12.95, 8.72], ["N", 4.32, 15.05, 8.68], ["N", 0.0, 4.31, -2.06], ["N", -6.55, 17.23, 4.28], ["N", 6.51, 4.32, -0.04], ["N", 8.76, 6.43, 0.01], ["N", -0.05, 2.15, -0.01], ["N", -4.46, 15.15, 4.39], ["N", -2.14, 17.26, 4.43], ["N", -0.13, 19.33, 4.44], ["N", -8.73, 15.27, 4.28], ["N", -4.2, 12.84, 6.4], ["N", -2.26, 15.1, 6.44], ["N", -0.1, 17.21, 6.43], ["N", -4.26, 6.43, -4.46], ["N", 2.07, 6.42, -2.13], ["N", 4.41, 8.56, -2.13], ["N", 6.54, 10.84, -2.11], ["N", -2.37, 6.56, -2.17], ["N", 2.27, 4.33, -0.05], ["N", 4.33, 6.41, -0.07], ["N", 6.41, 8.62, -0.06], ["N", -2.3, 8.63, -4.29], ["N", -0.01, 10.75, -4.4], ["N", 2.17, 12.91, -4.43], ["N", 4.25, 15.17, -4.37], ["N", 0.13, 8.59, -2.15], ["Ta", 6.55, 8.63, -2.24], ["Ta", -10.82, 15.07, 4.27], ["Ta", 4.42, 4.24, 0.03], ["Ta", 6.59, 6.41, -0.07], ["Ta", 8.64, 8.54, -0.06], ["Ta", -0.11, 8.52, -4.32], ["Ta", 2.16, 10.81, -4.29], ["Ta", 4.39, 12.96, -4.27], ["Ta", -2.15, 4.38, -2.22], ["Ta", -0.17, 6.46, -2.3], ["Ta", 2.33, 8.59, -2.34], ["Ta", 4.34, 10.69, -2.3], ["Ta", 0.17, 4.32, 0.13], ["Ta", 2.09, 6.56, 0.08], ["Ta", 4.24, 8.55, 0.11], ["Ta", 6.62, 10.8, 0.09], ["Ta", 0.09, 2.27, 2.08], ["Ta", 2.1, 4.24, 2.1], ["Ta", 4.5, 6.45, 2.13], ["Ta", 6.51, 8.55, 2.12], ["Ta", -4.45, 8.64, -4.52], ["Ta", -2.15, 10.82, -4.45], ["Ta", 2.03, 15.01, -4.33], ["Ta", -4.55, 6.54, -2.3], ["Ta", -2.09, 8.72, -2.11], ["Ta", -0.12, 10.74, -2.24], ["Ta", 2.1, 12.99, -2.3], ["Ta", 4.35, 15.03, -2.12], ["Ta", -2.29, 6.39, 0.05], ["Ta", -0.05, 8.69, 0.01], ["Ta", 2.19, 10.83, 0.13], ["Ta", 4.39, 12.89, 0.08], ["Ta", -2.35, 4.37, 2.05], ["Ta", 0.08, 6.45, 2.08], ["Ta", 2.19, 8.59, 2.04], ["Ta", 4.37, 10.83, 2.14], ["Ta", -0.02, 4.32, 4.52], ["Ta", 2.05, 6.51, 4.52], ["Ta", 4.5, 8.64, 4.47], ["Ta", 6.49, 10.76, 4.39], ["Ta", -4.43, 10.81, -2.2], ["Ta", -2.07, 12.96, -2.1], ["Ta", -0.06, 15.03, -2.26], ["Ta", 2.31, 17.33, -2.06], ["Ta", -4.38, 8.84, -0.02], ["Ta", -0.06, 12.91, 0.05], ["Ta", 2.24, 15.07, 0.15], ["Ta", -2.4, 8.71, 2.13], ["Ta", 0.08, 10.74, 2.08], ["Ta", 2.1, 12.9, 2.1], ["Ta", -6.3, 8.73, 2.19], ["Ta", -2.33, 6.5, 4.41], ["Ta", 0.04, 8.64, 4.5], ["Ta", 2.02, 10.7, 4.47], ["Ta", 4.56, 12.93, 4.35], ["Ta", -1.98, 4.29, 6.45], ["Ta", 1.98, 8.7, 6.51], ["Ta", 4.41, 10.8, 6.71], ["Ta", -4.43, 12.75, 0.0], ["Ta", -2.12, 15.11, -0.06], ["Ta", -0.14, 17.25, -0.13], ["Ta", -2.3, 12.79, 2.09], ["Ta", 0.06, 15.13, 2.22], ["Ta", 2.05, 17.2, 2.2], ["Ta", -2.32, 10.71, 4.44], ["Ta", 0.02, 12.97, 4.47], ["Ta", 2.03, 15.05, 4.43], ["Ta", -4.44, 6.53, 6.52], ["Ta", -2.1, 8.61, 6.44], ["Ta", 2.12, 12.83, 6.66], ["Ta", 4.46, 15.0, 6.53], ["Ta", -2.09, 6.49, 8.74], ["Ta", -0.02, 8.68, 8.69], ["Ta", -6.4, 12.83, 2.16], ["Ta", -4.37, 14.98, 2.14], ["Ta", -2.36, 17.22, 2.27], ["Ta", 0.03, 19.4, 2.24], ["Ta", -6.33, 10.77, 4.4], ["Ta", -4.38, 12.94, 4.22], ["Ta", -2.27, 15.1, 4.28], ["Ta", 0.04, 17.12, 4.26], ["Ta", -4.41, 10.71, 6.6], ["Ta", -2.04, 12.99, 6.58], ["Ta", 1.98, 17.18, 6.57], ["Ta", -4.46, 8.58, 8.77], ["Ta", -2.17, 10.68, 8.66], ["Ta", -0.03, 12.81, 8.59], ["Ta", -8.83, 13.02, 4.27], ["Ta", -6.66, 15.1, 4.36], ["Ta", -4.35, 17.34, 4.3], ["Ta", -2.34, 19.41, 4.2], ["Ta", -6.41, 12.93, 6.55]]}, "notes_on_the_results": {"doubts": ["The perfect crystal should give zero, but gives 15 µΩ·cm in r²SCAN, 14 µΩ·cm in PBEsol and 13 µΩ·cm in LDA, as the fit can take low transitions between a crystal's own bands for scattering, and a distorted host may truly scatter. This value may be too high by about as much.", "Even with no defects, the shaken crystal's atoms ended 0.14 Å (rms) from the sites that another functional gave, so the host is unstable, or its structure depends on the functional. Its own distortion is in these values and in the perfect crystal's.", "In a test in PBEsol, a small cell of this perfect crystal distorted by itself, so part of the value may come from the host's own distortion. "]}, "run_times": ["relaxations with the learned potential PET-MAD, and not DFT, 4 runs (196 to 208 atoms): 37 to 127 s each on 4 vCPUs (AMD EPYC, Intel Xeon).", "PBEsol relaxation, in VASP, 10 runs (196 to 208 atoms): 397 to 4,159 s each on 32 vCPUs (AMD EPYC, Intel Xeon).", "r²SCAN single point with optical matrix elements, in VASP, 6 runs (196 to 208 atoms): 1,016 to 2,084 s each on 32 vCPUs (AMD EPYC).", "PBEsol single point with optical matrix elements, in VASP, 6 runs (196 to 208 atoms): 845 to 1,244 s each on 32 vCPUs (AMD EPYC, Intel Xeon).", "LDA single point with optical matrix elements, in VASP, 6 runs (196 to 208 atoms): 748 to 1,423 s each on 32 vCPUs (AMD EPYC, Intel Xeon)."]}